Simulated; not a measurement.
{"formula": "Yb7Ni4InGe12", "space_group": "P4/m", "property": "electric field gradients and quadrupole couplings", "method": {"name": "r²SCAN", "program": "our DFT code", "known_error": "In our tests on 74 crystals, none a known magnet or with a U, 83 quadrupole couplings lay typically 10% from the measured ones, but small ones can be far off, and in four salts with nearly degenerate d orbitals Fe's Mössbauer splittings were mostly 1.6 to 3 times too large."}, "notes": ["The gradients are for atoms at rest. Vzz is the tensor's principal value of largest size. A coupling is the size of eQVzz/h, for the isotope's tabulated quadrupole moment Q (Stone, IAEA, INDC(NDS)-0833, 2021). A site's number counts its element's sites in the structure's order.", "Spin–orbit coupling is left out, which can move the gradients at and beside Yb and In. In our tests it moved some heavy elements' by next to nothing, and Bi's in Bi₂Se₃ by over half.", "The gradient at Ni is less sure than the known error says. In our repeats of gradients over 0.3 × 10²¹ V/m² that passed our other checks, our DFT code's and VASP's sizes differed by over a quarter at 17 of 48 sites of Ni and 12 of 44 of Ir, against 4% of all others.", "The gradients are those of the magnetic state, whose order, uneven filling of the orbitals or slight distortion can give a site a gradient or an asymmetry that the structure's symmetry forbids. Where it makes a site's atoms differ, the largest is given. An NQR line leaves out the hyperfine field of that order, which would split it.", "The remaining notes are on the crystal's structure and ground state.", "r²SCAN binds trivalent Yb too weakly, by about 0.6 eV for each Yb atom beyond its usual error, and divalent YbCl₂ by 0.4, in our tests against measurement. It also puts Yb's filled 4f levels too high, which narrows the gap of a compound of divalent Yb or closes it."], "caution": "Some of these results are doubtful; see the notes after them.", "values": {"sites": {"Yb1": {"Vzz_1e21_V_per_m2": null}, "Yb2": {"Vzz_1e21_V_per_m2": null}, "Yb3": {"Vzz_1e21_V_per_m2": null}, "Ni": {"Vzz_1e21_V_per_m2": -2.78, "asymmetry": 0.43, "isotope": "61Ni", "quadrupole_coupling_size_MHz": 10.9, "highest_NQR_line_MHz": 5.61}, "In": {"Vzz_1e21_V_per_m2": -9.09, "asymmetry": 0.0, "Vzz_axis": "along c", "isotope": "115In", "quadrupole_coupling_size_MHz": 170, "highest_NQR_line_MHz": 28.3}, "Ge1": {"Vzz_1e21_V_per_m2": -8.22, "asymmetry": 0.08, "isotope": "73Ge", "quadrupole_coupling_size_MHz": 38.9, "highest_NQR_line_MHz": 6.49}, "Ge2": {"Vzz_1e21_V_per_m2": 9.02, "asymmetry": 0.84, "isotope": "73Ge", "quadrupole_coupling_size_MHz": 42.8, "highest_NQR_line_MHz": 6.7}, "Ge3": {"Vzz_1e21_V_per_m2": 17.5, "asymmetry": 0.02, "isotope": "73Ge", "quadrupole_coupling_size_MHz": 83.1, "highest_NQR_line_MHz": 13.9}}}, "structure": {"cell": {"a": 10.333, "c": 4.189}, "sites": [["Yb", "1a", 0, 0, 0], ["Yb", "2f", 0, 0.5, 0.5], ["Yb", "4k", 0.3234, 0.3269, 0.5], ["Ni", "4j", 0.1152, 0.723, 0], ["In", "1c", 0.5, 0.5, 0], ["Ge", "4j", 0.1151, 0.288, 0], ["Ge", "4j", 0.2123, 0.5127, 0], ["Ge", "4k", 0.0596, 0.8052, 0.5]], "relaxed_in": "r²SCAN", "starting_structure": "a measured one from the Crystallography Open Database"}, "ground_state": {"method": "r²SCAN", "program": "our DFT code", "energy_above_hull_meV_per_atom": 13, "magnetic_order": "ferromagnetic", "kind_of_order_is_decided_in_this_method": false}, "notes_on_the_results": {"notes": ["In 10²¹ V/m², Vzz comes out as +7.34 (asymmetry 0.00) at Yb1, +6.86 (asymmetry 0.02) at Yb2 and −5.47 (asymmetry 0.80) at Yb3. That isn't given as a value, since the f shell may be partly filled, and this calculation can't be relied on for which of its orbitals are filled.", "By Löwdin's projections, In's p orbital along the axis of Vzz holds 0.80 electrons, and the two across it 0.59 each on average. These counts move charge from anions to cations, so they compare only between sites with like neighbours, and to about 0.03 electron. In our tests such counts followed large changes of a gradient, but not always those of about 10%.", "At Ni, Ge1, Ge2 and Ge3, a coarser mesh of k-points may change the gradient by up to a quarter, or by 0.04 × 10²¹ V/m² where it is small.", "Where the asymmetry is near 1, Vzz's sign and axis say little.", "The remaining notes are on the crystal's structure and ground state.", "The magnetic order is undecided, since the lowest states are too close to rank with confidence. DFT often gives a metal weak moments that the real one lacks, so this one's may not be real."]}, "run_times": {"this_property": ["Our DFT code, r²SCAN single point with electric field gradients (24 atoms, 450 k-points, spin-polarised): 9.1 min on 32 vCPUs (Intel Xeon).", "Our DFT code, r²SCAN single point with electric field gradients (24 atoms, 192 k-points, spin-polarised): 6.2 min on 16 vCPUs (Intel Xeon).", "Our DFT code, r²SCAN single point (24 atoms, 192 k-points, spin-polarised): 5.9 min on 16 vCPUs (AMD EPYC).", "Together these used 8.1 vCPU-hours."]}}